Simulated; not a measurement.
{"formula": "C16H10O2S", "space_group": "P-1", "property": "band gap", "method": {"name": "HSE06, without phonons or spin–orbit coupling, but for the values that name the coupling", "program": "dft", "known_error": ""}, "notes": ["HSE06's band edges were sought on its k-mesh, at points where the ground state's bands lie at or near their edges, and where its own levels pointed to a narrower gap. So a place that symmetry doesn't fix is usually taken from those bands, and is only rough.", "Coordinates of k are in the reciprocal axes of the conventional cell."], "structure": {"cell": {"a": 7.609, "b": 8.244, "c": 9.839, "alpha": 74.84, "beta": 91.44, "gamma": 86.02}, "sites": [["C", "2i", 0.0124, 0.3021, 0.1271], ["C", "2i", 0.0782, 0.2292, 0.9109], ["C", "2i", 0.1003, 0.7477, 0.1301], ["C", "2i", 0.1341, 0.2539, 0.0391], ["C", "2i", 0.1539, 0.3151, 0.5319], ["C", "2i", 0.1657, 0.6738, 0.9153], ["C", "2i", 0.1811, 0.16, 0.5027], ["C", "2i", 0.2229, 0.6976, 0.044], ["C", "2i", 0.2575, 0.4446, 0.4702], ["C", "2i", 0.3119, 0.1332, 0.4123], ["C", "2i", 0.3316, 0.9697, 0.3785], ["C", "2i", 0.3881, 0.4198, 0.3796], ["C", "2i", 0.4161, 0.9187, 0.7746], ["C", "2i", 0.4185, 0.2641, 0.35], ["C", "2i", 0.4423, 0.7675, 0.7429], ["C", "2i", 0.4777, 0.9437, 0.2792], ["H", "2i", 0.0544, 0.3241, 0.2263], ["H", "2i", 0.0525, 0.3353, 0.6022], ["H", "2i", 0.1015, 0.0576, 0.549], ["H", "2i", 0.1464, 0.767, 0.2295], ["H", "2i", 0.1755, 0.1952, 0.8423], ["H", "2i", 0.2735, 0.2378, 0.0696], ["H", "2i", 0.2384, 0.5671, 0.4913], ["H", "2i", 0.3134, 0.9397, 0.8436], ["H", "2i", 0.3616, 0.6782, 0.0764], ["H", "2i", 0.464, 0.525, 0.3327], ["O", "2i", 0.2359, 0.8572, 0.4246], ["O", "2i", 0.4982, 0.8075, 0.2504], ["S", "2i", 0.3162, 0.598, 0.8077]], "relaxed_in": "r²SCAN+rVV10", "starting_structure": "a measured one from the Crystallography Open Database"}, "values": {"band_gap_eV": 2.34, "gap_type": "indirect, but nearly direct", "valence_top_at": "zone-boundary point k = (0.5, 0, −0.5)", "conduction_bottom_at": "near k = (0.21, −0.22, 0.28)", "least_direct_gap_eV": 2.35, "least_direct_gap_at": "zone-boundary point k = (0, 0, 0.5)", "band_gap_with_spin_orbit_eV": 2.34}, "ground_state": {"method": "r²SCAN+rVV10", "program": "dft", "energy_above_hull_meV_per_atom": 233, "band_gap_eV": 1.67, "magnetic_order": "none"}, "notes_on_the_results": {"notes": ["Spin–orbit coupling doesn't change the gap in r²SCAN on this structure, and so is taken not to change HSE06's.", "The remaining notes are on the crystal's structure and ground state.", "Its volume ends 7% smaller than in the measured structure from which it began. The calculation leaves out thermal and zero-point expansion."]}, "run_times": {"this_property": ["HSE06 single point with band energies (58 atoms, 18 k-points, bands at 7 k-points): 38 s on 32 vCPUs (Intel Xeon).", "r²SCAN single point, 2 runs (58 atoms): 7 s (18 k-points) and 17 s (72 k-points) on 16 vCPUs (AMD EPYC).", "r²SCAN single point with band energies, 2 runs (58 atoms, 18 k-points): 13 s (bands at 46 k-points) and 28 s (bands at 80 k-points) on 16 vCPUs (AMD EPYC).", "r²SCAN+SOC single point with band energies (58 atoms, 18 k-points, with a search for the band edges over many further k-points): 33 s on 16 vCPUs (AMD EPYC).", "Together these used 46 vCPU-minutes.", "Of these, the runs added for a study of the band edges with spin–orbit coupling (methods run: r²SCAN, r²SCAN+SOC) used 26 vCPU-minutes.", "A calculation may also rest on runs that weren't added for it."]}}